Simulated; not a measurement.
{"property": "capture of carriers at a defect's level", "host": "β-Si₃N₄", "formula": "Si3N4", "space_group": "P6_3/m", "defect": "a vacancy of Si next to an interstitial O", "symbol": "v_Si–O_i", "level": "(-1/-2)", "method": "Every value is calculated by DFT, and not measured, in our plane-wave PAW DFT code. Each is under its method's name: the screened hybrid HSE06; DD-r²SCAN, which is r²SCAN with a share of 1/ε∞ = 0.248 of unscreened exact exchange; the middle-range hybrid HISS; or plain r²SCAN, whose gap is too narrow. The cell has 168 sites, on r²SCAN's lattice, with one mean-value k-point and smooth cutoffs centred on 510 eV (HSE06 and HISS) and 540 eV (DD-r²SCAN and r²SCAN). Each charge's start came from a search of many sites, shapes and spins in r²SCAN and HSE06, on an earlier build. HSE06 relaxed those starts. To find two states that a downhill path joins, one charge's structure is then given the other charge and relaxed. Each method relaxed both states at those spins, and followed each along the line through the minima, with closed shells kept unpolarised. Lower electronic states were searched for at both minima's structures, and not at the other points. The points take a looser SCF tolerance than the default, which moved a test's energy by under 0.2 meV. Where the carrier leaves its orbital on the defect, the difference of the two curves is extended as a straight line. Levels have Kumagai and Oba's correction (Phys. Rev. B 89, 195205), and count from that method's own band edges. The ions beyond the cell are added, as a second vibration that a point charge displaces, to the relaxation energies, Huang–Rhys factors, light, barriers and cross-sections. Cross-sections follow Alkauskas, Yan and Van de Walle (Phys. Rev. B 90, 075202), on each method's anharmonic curves. All take HSE06's electron–phonon coupling with the bands within 26 meV of the edge, uncorrected for the cell's charge, and a point charge's Sommerfeld factor at HSE06's harmonic mean mass. That analysis is by our own code. There is no spin–orbit coupling, dispersion term, vibrational entropy or narrowing of the gap by vibrations.", "lab_check": {"result": "This kind missed most of the marks that were set before it was compared with measurements. Only its levels passed. The figures are HSE06's, mostly for Si, Ge and GaN, and no gate oxide or silicon nitride was checked.", "levels": "Passed in HSE06 and DD-r²SCAN, and missed in the other two. 55 of 57 were found, and missed by 0.13 eV on average (10% of the gap), and by up to 0.67. DD-r²SCAN's missed by 0.13, HISS's by 0.18 and r²SCAN's by 0.28. Differences within a host missed by 0.14 eV, which is 90% of their mean size, though those over 0.2 eV had the right sign in 93% of pairs. The only three in oxides (Ga₂O₃ and ZnO) were all about 0.4 eV too shallow (34 to 71% of their depth). HSE06's gaps of GaN and AlN are 8% too narrow, and the other hybrids' 5 to 16% too wide. Oxides' gaps may be further off.", "relaxation_energies": "Missed. 20 were too large by 0.17 eV on average (53% of the measured mean), as an offset and not a factor, and the other hybrids' were larger still. In GaN about 0.07 eV of that comes from how the measured ones are defined. Changes within a host were good to 28%, and those over 0.1 eV had the right sign in 96% of pairs. Ten phonon energies were 37% too low, largely as they leave out the ions beyond the cell.", "light": "Missed. All 16 energies were too low, by 0.45 eV on average (17%; DD-r²SCAN's missed by 12% and HISS's by 11%) and by up to 1.3 in ZnO, though changes over 0.2 eV within a host all had the right sign. Ten widths in GaN were within 11% on average, but their order was unreliable.", "cross_sections": "Missed badly. 30 of 44 got a value. The 16 that release under three times their relaxation energy were off by a median factor of 10, and by up to 10⁵. The other 14 were off by a median factor of about 6,000, and by up to 10¹⁰ or more, nearly all too low, as were all 7 at attractive centres.", "barriers": "Missed. The cross-sections' own had a value for only 11, which missed by 0.02 eV on average, or as much as their size. Of the 16 classical barriers on the curves, 8 were under 0.1 eV, and the rest were 0.12 to 2.3 eV. So a high barrier or a small cross-section here doesn't show that the real capture is slow."}, "known_error": "A random sample, of 69 levels of 25 defects, was repeated in HSE06 in a cell about twice as large, at one k-point. In gaps over 2 eV the levels moved by 0.3% of the gap on average, the relaxation energies by 1.5% of their mean and the barriers by 5% of theirs. In narrower gaps those were 1.3%, 7% and 27%, the last mostly in a few cases. Cross-sections typically moved under twofold, but at worst by over 10⁵ (in Ge). By the later, fuller set of those repeats, about one in nine distances between the minima, and one in seven Huang–Rhys factors, moved by 10% or more. Searching 26 crossings in all coordinates changed their barriers by about 20% of their mean, and lowered 5 by over 0.1 eV. In a small cell, VASP's HSE06 repeated 172 sums of the two relaxation energies to 0.3% of their mean in the wider gaps, and to 0.5% in the narrower. In one more it ended in another electronic state, and was 55% higher. A barrier that rests on an extended curve is rough. Searching 61 defects again, with three times the random moves, found a lower state at 7 of their 183 stable charges (4%).", "definitions": "Q is the mass-weighted distance along the straight line from the higher charge's minimum (x = 0) to the lower's (x = 1). A charge's relaxation energy is its energy at the other's structure above its own minimum. Its phonon energy is from the cell's curvature along Q about that minimum, and its Huang–Rhys factor counts the phonons in its relaxation. A barrier on the curves is the least classical energy at which the two states meet, with the carrier at its band's edge. Tunnelling or a crossing off the line can make a real activation energy far lower, and a repulsive centre's field adds to it. Marcus's is (released − λ)²/4λ, for the mean relaxation energy λ, where the two are within twofold. A capture is inverted if it releases more than the final charge's relaxation energy. Light's energies are vertical ones, between the level and that band's edge. They're given where they lie in the gap and both charges keep the carrier on the defect, and don't show that it glows. A width is at half height, for a Gaussian. It takes one vibration along the line for all those in the cell, and so is narrower than they would give wherever soft and stiff ones both take part. A cross-section is for direct capture by many phonons alone, into one final structure, and is the coefficient over √(3kT/m), with the density-of-states mass. It leaves out capture through excited or hydrogen-like states, other vibrations, Auger capture and light, so a real one can be far larger. The carrier is taken to be in its band, though many oxides trap holes by themselves. A host's atom between the sites, with an empty site beside it, has sometimes just swung aside by about 1 Å, with its bonds whole. A small v is a vacancy.", "notes_with_values_in_HSE06_unless_they_name_another_method": ["Some of these results are doubtful; see the notes after them."], "band_gap_eV": {"HSE06": 5.77, "DD-r²SCAN": 6.95, "HISS": 6.62, "r²SCAN": 4.99}, "level_above_valence_band_eV": {"HSE06": 1.92, "DD-r²SCAN": 2.6, "HISS": 2.51, "r²SCAN": 1.38}, "distance_between_the_minima_u½Å": {"HSE06": 1.7, "DD-r²SCAN": 1.58, "HISS": 1.56, "r²SCAN": 1.56}, "longest_move_of_an_atom_Å": {"HSE06": 0.3, "DD-r²SCAN": 0.26, "HISS": 0.25, "r²SCAN": 0.27}, "part_of_each_relaxation_energy_from_ions_beyond_the_cell_eV": 0.21, "states": [{"charge": -1, "net_spin_μB": 1, "structure_in_HSE06": "One N lies between the sites, with 1 N at 1.46 Å and 2 Si at 1.66 to 1.77 Å. One O lies 0.98 Å from a 4-fold site of Si, with 1 N at 1.41 Å and 1 Si at 1.64 Å. A 3-fold site of N is empty, 1.25 Å from the N and 1.50 Å from the O. Those two atoms are 2.54 Å apart. Of the host's other atoms, these have drawn apart: Si–N from 1.73 to 2.44 Å.", "relaxation_energy_eV": {"HSE06": 0.8, "DD-r²SCAN": 0.97, "HISS": 1.06, "r²SCAN": 0.6}, "phonon_energy_meV": {"HSE06": 49, "DD-r²SCAN": 55, "HISS": 56, "r²SCAN": 45}, "Huang_Rhys_factor": {"HSE06": 14.0, "DD-r²SCAN": 16.0, "HISS": 17.0, "r²SCAN": 10.0}}, {"charge": -2, "net_spin_μB": 0, "structure_in_HSE06": "One N lies between the sites, with 1 N at 1.46 Å and 2 Si at 1.66 to 1.78 Å. One O lies between the sites, with 1 N at 1.41 Å and 1 Si at 1.62 Å. A 4-fold site of Si is empty, 2.97 Å from the N and 1.04 Å from the O. A 3-fold site of N is empty, 1.25 Å from the N and 1.52 Å from the O. The two empty sites are 1.73 Å apart. Those two atoms are 2.53 Å apart. Of the host's other atoms, these have drawn apart: Si–N from 1.73 to 2.43 Å.", "relaxation_energy_eV": {"HSE06": 1.06, "DD-r²SCAN": 1.11, "HISS": 1.13, "r²SCAN": 0.92}, "phonon_energy_meV": {"HSE06": 48, "DD-r²SCAN": 54, "HISS": 56, "r²SCAN": 48}, "Huang_Rhys_factor": {"HSE06": 19.0, "DD-r²SCAN": 18.0, "HISS": 18.0, "r²SCAN": 16.0}}], "electron_capture": {"reaction": "v_Si–O_i(-1) + e⁻ → v_Si–O_i(-2)", "centre": "repulsive", "energy_released_eV": {"HSE06": 3.85, "DD-r²SCAN": 4.36, "HISS": 4.11, "r²SCAN": 3.61}, "barrier_on_the_curves_eV": {"DD-r²SCAN": "over 2.5"}, "Marcus's_barrier_eV": {"HSE06": 2.28, "DD-r²SCAN": "over 2.5", "HISS": 2.08, "r²SCAN": "over 2.5"}, "emitted_light_eV": {"HSE06": 2.79, "DD-r²SCAN": 3.25, "HISS": 2.98, "r²SCAN": 2.69}, "its_width_at_0_K_eV": {"HSE06": 0.63, "DD-r²SCAN": 0.65, "HISS": 0.67, "r²SCAN": 0.61}, "absorbed_light_that_frees_the_carrier_eV": {"HSE06": 4.65, "DD-r²SCAN": 5.33, "HISS": 5.17, "r²SCAN": 4.21}, "doubts_on_the_cross_section": "In HSE06 the capture releases over three times its relaxation energy, where one vibration gives far too little, and other routes usually take over.", "direct_multiphonon_cross_section_at_300_K_cm²": {"HSE06": "under 1e-24", "DD-r²SCAN": "under 1e-24", "HISS": "under 1e-24", "r²SCAN": "under 1e-24"}, "in_HSE06": {"coupling_eV_per_u½Å": 0.0004, "coupling_taken_at": "v_Si–O_i(-2)", "Sommerfeld_factor_at_300_K": 0.0019}}, "hole_capture": {"reaction": "v_Si–O_i(-2) + h⁺ → v_Si–O_i(-1)", "centre": "attractive", "energy_released_eV": {"HSE06": 1.92, "DD-r²SCAN": 2.6, "HISS": 2.51, "r²SCAN": 1.38}, "barrier_rests_on_an_extended_curve_in": "DD-r²SCAN, HISS and r²SCAN", "barrier_on_the_curves_eV": {"HSE06": "not found, as the level stops moving", "r²SCAN": "0.3 to 0.4, by where the extension begins"}, "Marcus's_barrier_eV": {"HSE06": 0.26, "DD-r²SCAN": 0.58, "HISS": 0.46, "r²SCAN": 0.13}, "emitted_light_eV": {"HSE06": 1.12, "DD-r²SCAN": 1.62, "HISS": 1.46, "r²SCAN": 0.78}, "its_width_at_0_K_eV": {"HSE06": 0.44, "HISS": 0.58, "r²SCAN": 0.43}, "absorbed_light_that_frees_the_carrier_eV": {"HSE06": 2.98, "DD-r²SCAN": 3.7, "HISS": 3.65, "r²SCAN": 2.3}, "doubts_on_the_cross_section": "An attractive centre often captures much faster through its hydrogen-like states.", "direct_multiphonon_cross_section_at_300_K_cm²": {"DD-r²SCAN": 1.2e-17, "HISS": 2.2e-17}, "its_range_among_the_hybrids_in_decades": 0.3, "in_HSE06": {"coupling_eV_per_u½Å": 0.043, "coupling_taken_at": "v_Si–O_i(-1)", "Sommerfeld_factor_at_300_K": 41.0}}, "agreement_between_methods": {"the_level_lies": {"in the gap's lower half": "HSE06, DD-r²SCAN, HISS and r²SCAN"}, "the_lower_barrier_on_the_curves_is": {"the hole's": "DD-r²SCAN and HISS"}, "the_electron's_capture_is": {"inverted": "HSE06, DD-r²SCAN, HISS and r²SCAN"}, "the_hole's_capture_is": {"inverted": "HSE06, DD-r²SCAN, HISS and r²SCAN"}, "range_of_λ_among_the_hybrids_as_percent_of_its_mean": 16}, "atoms_in_HSE06": {"orbital_that_takes_the_carrier": "By Löwdin's projections at x = 0.5 and one k-point, which can make like atoms differ, it has 67% on N4 (mostly p), 8% on N9 (mostly p) and 6% on N5 (mostly p), and 3% on the half of the atoms that is furthest from the defect.", "bonds_and_near_distances_that_change_most_Å_from_-1_to_-2": ["N4–Si3 1.677 → 1.607", "N4–Si5 1.679 → 1.613", "Si3–N6 1.740 → 1.780", "Si5–N7 1.717 → 1.755", "Si4–N10 1.747 → 1.784", "Si5–N8 1.724 → 1.755"], "columns": "atom | place at x = 0, in Å from the defect's middle | move to x = 1, in Å | moments at x = 0 and 1, in μB | Bader charges likewise", "nearest_atoms": ["N1 | 1.06 -0.64 -0.03 | -0.01 -0.01 -0.01 | 0.00 0.00 | -1.57 -1.56", "O1 | -1.28 0.35 0.07 | -0.02 -0.06 -0.11 | 0.03 0.00 | -1.02 -1.03", "N2 | -2.69 0.27 -0.02 | -0.02 0.02 -0.02 | 0.00 0.00 | -1.41 -1.41", "N3 | 1.76 -1.93 -0.04 | 0.00 0.00 0.00 | 0.00 0.00 | -1.62 -1.62", "Si1 | -0.53 -1.10 -0.03 | 0.00 -0.03 -0.01 | 0.00 0.00 | 3.22 3.22", "Si2 | 2.00 0.86 -0.04 | -0.01 0.00 0.00 | 0.00 0.00 | 3.17 3.17", "N4 | -1.35 2.42 1.63 | 0.29 -0.02 -0.05 | 0.69 0.00 | -1.70 -2.30", "N5 | -1.09 2.40 -1.62 | 0.04 0.00 -0.03 | 0.02 0.00 | -2.29 -2.30", "Si3 | -1.18 1.31 2.88 | 0.03 0.07 -0.06 | 0.05 0.00 | 3.20 3.18", "N6 | -2.57 0.27 2.89 | 0.01 0.04 -0.01 | 0.00 0.00 | -2.39 -2.39", "Si4 | 1.58 3.59 1.40 | -0.06 -0.01 0.01 | 0.00 0.00 | 3.18 3.17", "Si5 | -1.37 4.08 1.38 | 0.01 -0.10 0.05 | 0.04 0.00 | 3.20 3.19", "N7 | -2.18 4.53 -0.06 | 0.00 -0.04 0.03 | 0.00 0.00 | -2.40 -2.40", "N8 | 0.25 4.69 1.39 | -0.01 0.03 0.01 | 0.00 0.00 | -2.39 -2.40", "N9 | -2.19 4.50 2.87 | 0.00 0.04 0.02 | 0.08 0.00 | -2.34 -2.40", "N10 | 2.98 4.63 1.41 | -0.02 -0.01 0.00 | 0.00 0.00 | -2.39 -2.39"]}, "curves_in_HSE06": {"columns": "x | Q in u½Å | the cell's energy in eV above its own minimum, of v_Si–O_i(-1) | of v_Si–O_i(-2). Brackets mark a point that the curve leaves out, as one charge's electrons are changing their state there or before it, and a dash one that wasn't obtained.", "points": ["-1.72 | -2.92 | 2.586 | 6.179", "-1.26 | -2.13 | 1.394 | 4.343", "-0.83 | -1.40 | 0.603 | 2.873", "-0.42 | -0.71 | 0.152 | 1.729", "0.00 | 0.00 | 0.000 | 0.853", "0.25 | 0.42 | 0.051 | 0.475", "0.50 | 0.85 | 0.195 | 0.209", "0.75 | 1.27 | 0.398 | 0.051", "1.00 | 1.70 | 0.597 | 0.000", "1.41 | 2.40 | 0.913 | 0.134", "1.87 | 3.18 | (1.450) | 0.592", "2.35 | 4.00 | – | 1.400", "2.85 | 4.84 | – | 2.611"]}, "host_crystal": {"primitive_cell_Å": ["0.0000 0.0000 -2.9061", "3.8027 -6.5865 0.0000", "-7.6055 0.0000 0.0000"], "supercell_matrix": [[0, 2, 1], [0, 1, -1], [-4, -1, 0]], "nearest_image_Å": 13.2, "means_over_directions_in_r²SCAN": {"optical_permittivity": 4.02, "static_permittivity": 7.75, "mean_longitudinal_optical_phonon_meV": 130}, "masses_of_one_band_and_valley_in_HSE06": {"electron": {"density_of_states": 0.71, "harmonic_mean": 0.47}, "hole": {"density_of_states": 1.0, "harmonic_mean": 0.96}}}, "notes_on_the_results": {"notes_with_values_in_HSE06_unless_they_name_another_method": ["This v_Si–O_i(-1) lies 0.47 eV above the lowest that was found at that charge, and so is metastable. The level between the two charges' lowest states is at 2.39 eV from the valence band's edge.", "The search for starts, in HSE06 or r²SCAN, met a state well under its own lowest v_Si–O_i(-1), at this charge or another, in which the host had rearranged further or another defect had formed. That state wasn't taken as a start.", "The search for starts, in HSE06 or r²SCAN, met a state well under its own lowest v_Si–O_i(-2), at this charge or another, in which the host had rearranged further or another defect had formed. That state wasn't taken as a start.", "In HSE06 the level stops moving along the line before it reaches the valence band. An excited state, which an extended curve may follow, or other motions could still take it there, so this doesn't show that holes are captured slowly.", "In HSE06 the carrier moves to other atoms on the way to the valence band, and the curves follow it. Its first orbital might still reach the band.", "In DD-r²SCAN the carrier changes its orbital on the defect between the minima. The curves keep to one orbital, so barriers beyond that change are less sure."]}, "run_times": ["HSE06 relaxation and search for lower electronic states in our DFT code, 4 runs (168 atoms): 17 to 29 s each on one H100.", "HSE06 in our DFT code: both charges' relaxations, the points of both curves, and the searches for lower electronic states (168 atoms): 146 s on one H100.", "HSE06 relaxation of the perfect supercell, and band edges in the primitive cell, in our DFT code (168 atoms): 12 s on one H200.", "HSE06 electron–phonon couplings with the band edges in our DFT code (168 atoms): 133 s on one H100.", "DD-r²SCAN in our DFT code: both charges' relaxations, the points of both curves, and the searches for lower electronic states (168 atoms): 197 s on one H100.", "DD-r²SCAN relaxation of the perfect supercell, and band edges in the primitive cell, in our DFT code (168 atoms): 16 s on one H200.", "HISS in our DFT code: both charges' relaxations, the points of both curves, and the searches for lower electronic states (168 atoms): 257 s on one H100.", "HISS relaxation of the perfect supercell, and band edges in the primitive cell, in our DFT code (168 atoms): 27 s on one H200.", "r²SCAN in our DFT code: both charges' relaxations, the points of both curves, and the searches for lower electronic states (168 atoms): 601 s on 32 vCPUs (AMD EPYC 9755).", "r²SCAN relaxation of the perfect supercell, and band edges in the primitive cell, in our DFT code (168 atoms): 9 s on 32 vCPUs (AMD EPYC)."]}